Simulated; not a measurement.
{"formula": "ScZrInAl", "space_group": "P4mm", "property": "Bader charges", "method": {"name": "r²SCAN, with Bader's analysis of the density", "program": "our DFT code", "known_error": "In our tests on over 100 crystals, our DFT code's and VASP's mean charges of an element differed by 0.01 e in the median, and by about 0.3 e at most, in perchlorates, where our DFT code's match a calculation with all the electrons."}, "notes": ["A Bader charge is not an oxidation state: in a salt it's usually smaller, and in an alloy it also counts how the atoms share the space.", "Our own script averages the atoms' charges, and gives any maximum of the density on a bond between two like atoms of a non-metal or metalloid to those atoms.", "Electrons between the atoms, as in an electride, count as an atom's unless the density has a maximum there.", "The remaining notes are on the crystal's structure and ground state.", "r²SCAN can give a metal moments that are too large, or that the real one lacks, and can choose the wrong order."], "caution": "The crystal's structure or ground state is in some doubt; see the notes after the results.", "structure": {"cell": {"a": 3.073, "c": 8.749}, "sites": [["Sc", "1a", 0, 0, 0], ["Zr", "1a", 0, 0, 0.4671], ["In", "1b", 0.5, 0.5, 0.7344], ["Al", "1b", 0.5, 0.5, 0.2347]], "relaxed_in": "r²SCAN", "starting_structure": "a calculated one from the Alexandria database"}, "values": {"mean_charges_e": {"Sc": 1.23, "Zr": 0.81, "In": -0.96, "Al": -1.08}, "mean_basin_volumes_Å3": {"Sc": 13.4, "Zr": 18.1, "In": 27.3, "Al": 23.8}}, "ground_state": {"method": "r²SCAN", "program": "our DFT code", "energy_above_hull_meV_per_atom": 67, "magnetic_order": "ferromagnetic", "kind_of_order_is_decided_in_this_method": false}, "notes_on_the_results": {"notes": ["The remaining notes are on the crystal's structure and ground state.", "The magnetic order is undecided, since the lowest states are too close to rank with confidence."]}, "run_times": {"this_property": ["Our DFT code, r²SCAN single point with Bader charges (4 atoms, 3,200 k-points, spin-polarised): 1.9 min on 4 vCPUs (AMD EPYC)."]}}